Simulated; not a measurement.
{"formula": "CdZn3O4", "space_group": "Pmn2_1", "property": "electronic permittivity and Born charges", "method": {"name": "HSE06 perturbation theory, with the ions held, on the structure from r²SCAN", "program": "dft", "known_error": "In our tests of HSE06 on 19 crystals without moments, the electronic permittivity was typically 2% from the measured one, and at worst 35% too low."}, "notes": ["The indices and the reflectance, at normal incidence, hold well below the gap and above the vibrations, and the polarisability is by Clausius and Mossotti's relation. A single permittivity is a mean over directions, and the single index and the reflectance follow from the mean electronic permittivity. The principal indices are listed lowest first, and the birefringence is their spread.", "Tensors have x along a and y in the plane of a and b, and a Born tensor is that of the atom at its site's listed position, with a row for each direction of the field. An element's sites are numbered in the structure's order.", "The structure's stability wasn't tested in HSE06.", "The remaining notes are on the crystal's structure and ground state.", "The gap of an oxide of Zn, Cd, In or tetravalent Sn in r²SCAN is often half the real one."], "caution": "Some of these results are doubtful; see the notes after them.", "structure": {"cell": {"a": 6.657, "b": 5.757, "c": 5.338}, "sites": [["Cd", "2a", 0, 0.1637, 0], ["Zn", "2a", 0, 0.8226, 0.4986], ["Zn", "4b", 0.2486, 0.3361, 0.5005], ["O", "2a", 0, 0.1585, 0.583], ["O", "2a", 0, 0.8025, 0.129], ["O", "4b", 0.2325, 0.6545, 0.6319]], "relaxed_in": "r²SCAN", "starting_structure": "a calculated one from the Alexandria database"}, "values": {"electronic_permittivity": 3.98, "refractive_index": 1.99, "principal_refractive_indices": [1.989, 1.989, 2.006], "birefringence": 0.017, "reflectance_below_the_gap": 0.11, "electronic_polarisability_Å3_per_formula_unit": 12.2, "electronic_permittivity_tensor": [[3.96, 0, 0], [0, 3.95, 0], [0, 0, 4.02]], "born_charges_e": [{"site": "Cd", "mean": 2.25, "tensor": [[2.19, 0, 0], [0, 2.23, 0], [0, 0, 2.35]]}, {"site": "Zn1", "mean": 2.1, "tensor": [[2.06, 0, 0], [0, 2.12, -0.07], [0, 0.04, 2.12]]}, {"site": "Zn2", "mean": 2.12, "tensor": [[2.15, 0.05, 0.07], [-0.05, 2.09, 0.04], [-0.05, -0.02, 2.11]]}, {"site": "O1", "mean": -2.17, "tensor": [[-2.15, 0, 0], [0, -2.19, 0], [0, 0, -2.17]]}, {"site": "O2", "mean": -2.14, "tensor": [[-2.17, 0, 0], [0, -2.08, -0.03], [0, -0.04, -2.17]]}, {"site": "O3", "mean": -2.14, "tensor": [[-2.11, 0.02, -0.03], [0.03, -2.13, -0.02], [-0.04, -0.02, -2.18]]}]}, "ground_state": {"method": "r²SCAN", "program": "dft", "energy_above_hull_meV_per_atom": 25, "magnetic_order": "none"}, "notes_on_the_results": {"notes": ["Where the gap without exact exchange is narrow or closed, as it is here, HSE06's electronic permittivity can be far off.", "The remaining notes are on the crystal's structure and ground state.", "Learned potentials relaxed some other structures of this formula and put them higher, and DFT didn't calculate them, so one may still be lower."]}, "run_times": {"this_property": ["HSE06 single point (16 atoms, 48 k-points): 25 s on 16 vCPUs (AMD EPYC).", "HSE06 DFPT permittivity and Born charges with their ground state (16 atoms, 48 k-points, 384-point k-mesh for the field's response in a reduced basis, 12-point k-mesh for the exact exchange in that response): 22 min on 32 vCPUs (AMD EPYC).", "Together these used 12 vCPU-hours."]}}